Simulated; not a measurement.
{"formula": "SrHg2F8", "space_group": "I422", "property": "lattice thermal conductivity", "of": {"temperature_K": 300}, "method": {"name": "the phonons' Boltzmann equation with three-phonon, four-phonon and isotope scattering but none by spins, and wave-like tunnelling between branches, on forces from r²SCAN", "program": "The DFT code, phono3py 4.13 and FourPhonon 1.3, with our own scripts for the force constants", "known_error": "In our tests near 300 K, some in PBEsol, crystals that were too anharmonic for this method or had imaginary modes came out at 0.3 to 4 times the measured value."}, "notes": ["The crystal is taken as perfectly ordered, and any mixing of its elements on one kind of site, as in a solid solution, would usually lower the conductivity, and greatly if their masses differ widely.", "The forces are those of the antiferromagnetic state that was calculated, at 0 K. Heat that the spins carry is left out, and so is their scattering of phonons. That scattering would lower the lattice's part, above all where the spins are disordered. In our test at 300 K, MnF₂, MnO and MnTe, and NiO and Fe₂O₃ with a U, came out at 0.7 to 1.4 times their measured conductivities, but Cr₂O₃ at 3.4 times.", "Wavevectors q are in the reciprocal axes of the conventional cell.", "The values leave out spin–orbit coupling.", "The remaining notes are on the crystal's structure and ground state.", "r²SCAN can choose the wrong magnetic order, or give one to a crystal that really has none."], "caution": "Some of these results are doubtful; see the notes after them.", "structure": {"cell": {"a": 5.618, "c": 11.589}, "sites": [["Sr", "2a", 0, 0, 0], ["Hg", "4d", 0, 0.5, 0.25], ["F", "16k", 0.1856, 0.2992, 0.8678]], "relaxed_in": "r²SCAN", "starting_structure": "a calculated one from the Alexandria database"}, "values": {"conductivity_W_per_m_K": null}, "ground_state": {"method": "r²SCAN", "program": "dft", "energy_above_hull_meV_per_atom": 16, "magnetic_order": "antiferromagnetic"}, "notes_on_the_results": {"notes": ["Those differ slightly, which adds to the error of any difference between the runs, and can by itself fail a check.", "The conductivity isn't settled, since at 300 K the calculated widths of its phonons are on average 13.5% of their frequencies, and we trust this perturbation theory only up to 8%. Without four-phonon scattering, whose calculated rates are unsure once they are so high, the mean width would be 7.6%. The fitted force constants give no imaginary phonon.", "The solution itself came to 0.48 W/(m K), as a mean over directions. That and the figures below may be far off, and count as no values. In our tests, crystals that were too anharmonic mostly came out at 0.4 to 0.9 times their measured conductivities, but CuI at 4 times. The force constants were fitted to the forces in 62 randomly displaced supercells, with Born charges found by perturbation theory with PBEsol, on the crystal as relaxed in that.", "By direction, the solution came to 0.45 W/(m K) in the plane of a and b, and 0.55 along c.", "The heat capacity is 2.22 MJ/(m³ K). In displacements as large as classical thermal motion's, the cubic forces are 23% of the harmonic ones. The strongest bonds set that figure, which says little of a loosely held atom. Over all the modes, most of which carry little heat, the phonons' widths are on average 13.5% of their frequencies, and would be 7.6% without four-phonon scattering. Four-phonon collisions make 43% of the scattering of those that carry the heat.", "Half of the heat is carried by phonons below 35 cm⁻¹, and nine tenths below 190, in a spectrum that reaches 506 and whose widest gap runs from 261 to 339. Half is carried by free paths of over 1.5 nm, in modes that hold 2.0% of the heat capacity. Half is carried by phonons that are faster than 1.3 km/s, and half by those that live longer than 1.2 ps. These medians follow whichever modes still carry the heat, so more scattering can raise them.", "By frequency, in steps of 25 cm⁻¹ from zero, the shares of the heat are 34, 36, 7, 2, 4, 2, 4, 3, 2 and 2%, with 5% above 250. By branch, counted from the lowest at each wavevector, the first 6 carry 21, 23, 20, 10, 2 and 1%, and the other 27 together 23%.", "These are the 8 modes with the largest shares of the heat on this mesh of 810 wavevectors, each with its number of equivalent wavevectors, its frequency, speed and lifetime, and their joint share: branch 3 at q = (0, 0, 1/5), ×2, 19 cm⁻¹, 3.2 km/s, 14 ps, 6.0%; branch 2 at q = (1/9, 0, 0), ×4, 12 cm⁻¹, 1.8 km/s, 8.6 ps, 2.8%; branch 1 at q = (1/9, 0, 0), ×4, 10 cm⁻¹, 1.5 km/s, 12 ps, 2.8%; branch 2 at q = (1/9, 0, 1/5), ×8, 15 cm⁻¹, 1.6 km/s, 5.0 ps, 2.3%; branch 3 at q = (1/9, 0, 1/5), ×8, 24 cm⁻¹, 2.6 km/s, 1.9 ps, 2.1%; branch 3 at q = (1/9, 1/9, 0), ×4, 27 cm⁻¹, 2.8 km/s, 2.8 ps, 1.8%; branch 2 at q = (1/9, 1/9, 1/5), ×8, 18 cm⁻¹, 1.6 km/s, 4.9 ps, 1.8%; branch 1 at q = (1/9, 0, 1/5), ×8, 13 cm⁻¹, 1.4 km/s, 5.1 ps, 1.7%. The modes nearest Γ also stand for the longer waves that the mesh misses, so their shares, and those of the lowest frequencies, depend on the mesh. The four-phonon rates are sampled at random, so the lifetime and share of a mode that is scattered mostly that way can be far off.", "It would be 45% higher without four-phonon scattering, the same with one isotope of each element, and the same by relaxation times, which treat every collision as resisting the flow. Tunnelling between modes gives 56% of it, or 0.27 W/(m K), which is left out of the shares of the heat above. Our own correction for the longest sound waves, which phono3py's mesh samples poorly, gives 5% of the conductivity. In grains of 100 nm, whose walls scatter every phonon, it is 0.47 W/(m K), or 98% as much. That includes 0.27 W/(m K) of tunnelling, which was calculated again with the walls' scattering added to the modes' widths. Of the heat in those grains, tunnelling aside, half is carried below 36 cm⁻¹ and nine tenths below 196, and the lowest three branches carry 62%. With tunnelling, the conductivity within such a grain is 0.44 W/(m K) along a, 0.44 along b and 0.53 along c. Tunnelling isn't calculated again for the mean values without four-phonon scattering and with one isotope of each element, but is held at 0.27 W/(m K).", "By the fitted force constants, the lowest optical mode at Γ is 27 cm⁻¹, moving the atoms mostly along c, with 61% of its kinetic energy on Hg and 39% on F; and the lowest mode of the waves that double the cell, at the zone-boundary point q = (0, 0, 1), is 24 cm⁻¹, moving the atoms mostly perpendicular to c, with 60% of its kinetic energy on F and 30% on Hg. Under 40 cm⁻¹ the fit can be off by tens of cm⁻¹, and can hide a weak instability. A mode can be low because its atoms are heavy, so these shares needn't show which atom is held most loosely.", "At 300 K its phonons are strongly damped. Heat then also shifts their frequencies, which is left out, and can change the value by a third or more.", "A separate calculation of its harmonic spectrum, by frozen waves, found no imaginary mode at its own wavevectors.", "The remaining notes are on the crystal's structure and ground state.", "At its size, the gap in r²SCAN is typically 20 to 40% too narrow, by our tests, and can be under half the real one."]}, "run_times": {"this_property": ["Drawing of randomly displaced supercells: 3 s on 4 vCPUs (AMD EPYC).", "r²SCAN single point, 65 runs (spin-polarised): from 19 s (66 atoms, 6 k-points) to 4.5 min (110 atoms, 6 k-points) on 16 vCPUs (Intel Xeon), summing to 89 min.", "r²SCAN single point (110 atoms, 6 k-points, spin-polarised): 6.8 min on 16 vCPUs (Intel Xeon).", "PBEsol single point, 3 runs (22 atoms, spin-polarised): from 21 s (32 k-points) to 47 s (100 k-points) on 4 vCPUs (Intel Xeon), summing to 1.9 min.", "PBEsol relaxation (22 atoms, 75 k-points, spin-polarised, 6 steps): 21 s on 16 vCPUs (Intel Xeon).", "PBEsol single point with band energies, 2 runs (22 atoms, 100 k-points, spin-polarised): 39 s (bands at 59 k-points) and 48 s (bands at 36 k-points) on 16 vCPUs (Intel Xeon).", "PBEsol DFPT permittivity and Born charges with their ground state (22 atoms, 100 k-points, further k-points of its own for the field's response, spin-polarised): 44 s on 16 vCPUs (Intel Xeon).", "phono3py and FourPhonon, phonon Boltzmann transport with three-phonon scattering and randomly sampled four-phonon processes, after a fit of force constants to given forces (11 atoms, 810 three-phonon q-points): 2.9 min on 16 vCPUs (AMD EPYC).", "Together these used 27 vCPU-hours."]}}